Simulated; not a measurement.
{"material": "amorphous SiO₂/largely crystalline HfO₂ with an oxide layer of Mg", "family": "dipole layers between amorphous silica and largely crystalline hafnia", "design": {"dopant": "Mg", "codopant": null, "share": 50}, "added_cations_1e14_per_cm2": {"Mg": 7.26}, "method": "Learned potentials made this structure. NEP89 quenched the two films, and PET-MAD relaxed them, and then, with every mass set to 25 u, melted the middle of the stack at 5000 K, held it at 3200 K for 4.5 ps, cooled it to 1400 K in 9 ps and then to 100 K, and relaxed it. r²SCAN at 500 eV (PAW, Γ point, dipole correction) then relaxed it for up to 12 steps, towards 0.12 eV/Å. Atoms tagged 0 stayed where the potentials put them, and those tagged 2 moved as one body. A threshold shift is the vacuum step of a blank, which is the same stack with a layer of HfO₂, less this stack's.", "check_against_measurements": "This method missed its check: for six elements, differences between mean shifts were 0.32 V off, where 0.25 was allowed and predicting no change gives 0.44. That supports a large change's direction, and not its size. The other quantities are unchecked.", "limits": "There is no silicon channel, gate metal or fixed charge, and the layer was put at the interface by hand. The potentials have no explicit long-range electrostatics. PET-MAD's energies favour large dipoles more than r²SCAN's do, so it probably exaggerates differences between layers. The slab's free faces can set its gap.", "note": "This is one small glass. Its step scatters by about 0.8 V from glass to glass, so only the mean of many is a prediction. A state's shares are as the DFT code divides it among the atoms, and another division would give other shares.", "caution": "Some of these results are doubtful; see the notes after them.", "zero_of_the_shifts": "The blank only adds HfO₂ to HfO₂, which should shift nothing, yet its vacuum step lies 0.26 ± 0.05 V from that of the stack with no layer, for an unknown cause. So the zero of these shifts is unsure by about that much, and those from the blank were mostly more negative than the measured ones.", "threshold_shift_of_all_cells_V": {"mean": -0.404, "standard_error": 0.085, "cells": 128, "mean_from_the_stack_with_no_layer": -0.139}, "r2SCAN": {"vacuum_step_hafnia_less_silica_eV": -1.447, "slab_gap_eV": 3.825, "highest_filled_state_shares": {"Si": 0.04, "O": 0.94, "Hf": 0.01, "Mg": 0.01}, "lowest_empty_state_shares": {"Si": 0.0, "O": 0.4, "Hf": 0.6, "Mg": 0.0}, "threshold_shift_V": 0.206, "largest_force_left_eV_per_angstrom": 0.08, "dopants": {"Mg": {"effective_coordination_number": 4.25, "oxygen_bond_angstrom": 2.035, "share_of_its_oxygens_on_Si": 0.46, "share_of_its_oxygens_on_Hf": 0.69}}, "Si_O_Si_bridges": 40, "oxygens_on_one_Si": 16, "O_O_bonds": 0}, "structure_from_the_learned_potentials": {"cell_angstrom": [10.5, 10.5, 28.0], "elements": "Si Si O O O O Si Si O Si Si Si O O Si O O O O O Si Si Si O Si Si O O Si Si O Si O O O O O Si Si O O O O O O O O O O O Si O Si O O O Si O O O Si O O O O O O O O Si Si O O O O O Hf Hf Hf O O O Hf O O O O O Hf O Hf O Hf O O O O Hf O O Hf O Hf Hf Hf O O Hf Hf O Hf O O O O O Hf O O O O O Hf Hf Hf O Hf O Hf O O O O O O Hf O O O O O Hf O Hf O O Mg O O Mg O Mg Mg O O O Mg Mg Mg Mg", "tags": "1110111010001000001010101001111100010000111001100100101001011110011001011121111112121222212121211222122211121122221211122121211222111122222211211111111111111111", "positions_angstrom": [[0.187, 0.324, 11.016], [8.185, 0.997, 9.228], [1.752, 5.647, 9.527], [2.651, 1.291, 7.258], [4.116, 0.032, 13.496], [0.131, 7.878, 13.973], [4.288, 9.176, 12.642], [8.625, 1.405, 6.148], [6.144, 3.97, 10.968], [2.862, 2.906, 7.188], [1.826, 6.92, 8.541], [10.411, 3.842, 6.099], [6.16, 6.4, 11.838], [6.499, 3.457, 7.422], [7.624, 4.631, 7.466], [4.256, 3.054, 6.267], [7.015, 5.874, 6.642], [8.949, 10.359, 5.726], [5.878, 8.898, 12.338], [7.37, 8.236, 5.6], [10.016, 8.037, 12.426], [3.783, 0.12, 7.296], [2.712, 4.438, 10.002], [3.461, 9.398, 6.264], [6.943, 7.811, 11.8], [7.291, 8.768, 8.806], [8.755, 1.414, 7.792], [9.114, 2.188, 15.492], [9.949, 0.737, 15.501], [7.635, 3.909, 10.351], [10.447, 9.506, 11.923], [5.244, 5.055, 11.732], [2.096, 7.242, 5.395], [6.136, 8.044, 7.916], [7.091, 1.838, 5.662], [2.41, 2.43, 13.46], [9.135, 4.276, 7.012], [0.604, 6.722, 5.882], [6.324, 7.329, 6.453], [3.176, 3.6, 8.647], [0.301, 1.707, 11.832], [8.332, 7.862, 12.769], [7.678, 2.338, 9.918], [7.843, 4.937, 9.03], [9.776, 2.42, 5.517], [7.444, 8.09, 10.272], [1.733, 8.292, 9.383], [1.421, 3.504, 6.682], [3.222, 7.095, 7.718], [8.684, 4.231, 11.513], [3.409, 7.758, 6.24], [8.639, 8.682, 7.847], [5.476, 7.565, 15.81], [4.869, 7.239, 5.731], [3.519, 9.224, 11.204], [10.0, 7.893, 5.618], [8.78, 8.806, 6.199], [1.592, 0.206, 10.204], [7.026, 10.352, 9.054], [0.373, 0.562, 14.257], [1.229, 2.861, 12.524], [2.003, 5.884, 15.163], [1.682, 3.756, 11.124], [5.224, 0.85, 7.071], [3.758, 9.966, 8.756], [0.195, 3.922, 13.275], [3.938, 5.143, 10.76], [0.204, 5.249, 5.262], [0.657, 6.54, 7.5], [2.668, 9.534, 9.887], [5.748, 2.313, 6.55], [9.411, 0.368, 10.051], [6.754, 3.143, 14.872], [3.77, 2.652, 18.884], [8.065, 2.482, 22.733], [3.487, 1.026, 16.936], [7.817, 5.818, 17.464], [5.026, 4.22, 18.606], [4.912, 7.853, 18.721], [3.945, 7.327, 16.324], [6.126, 0.77, 16.83], [2.815, 5.986, 22.726], [10.368, 7.753, 18.449], [0.007, 2.484, 22.676], [2.599, 9.619, 15.413], [8.067, 5.98, 22.728], [2.808, 9.485, 22.73], [10.46, 7.737, 20.719], [9.211, 7.733, 22.305], [8.782, 7.593, 16.828], [6.624, 9.481, 21.205], [0.803, 2.427, 19.014], [9.212, 0.73, 22.308], [1.236, 5.952, 18.979], [7.738, 4.228, 20.916], [6.327, 7.538, 17.269], [9.07, 9.293, 18.667], [3.959, 0.733, 22.306], [5.211, 0.732, 20.721], [7.74, 0.729, 20.919], [5.269, 4.434, 15.096], [5.211, 7.731, 20.719], [3.959, 7.734, 22.302], [3.961, 4.234, 22.307], [10.17, 0.58, 18.688], [6.335, 9.515, 19.019], [1.155, 4.206, 16.997], [1.375, 5.986, 21.199], [7.597, 9.577, 17.236], [6.509, 5.841, 19.108], [6.625, 5.98, 21.204], [7.739, 7.733, 20.917], [5.211, 4.232, 20.722], [10.462, 0.733, 20.72], [1.067, 9.522, 19.024], [0.008, 5.985, 22.673], [2.469, 5.89, 17.174], [6.318, 2.504, 18.916], [3.829, 9.452, 18.476], [2.489, 7.737, 20.911], [2.49, 0.736, 20.914], [1.308, 7.69, 16.973], [6.624, 2.479, 21.206], [7.458, 2.48, 16.824], [1.372, 9.486, 21.2], [8.407, 1.024, 17.909], [4.849, 0.888, 18.508], [0.003, 9.486, 22.675], [1.376, 2.485, 21.202], [2.814, 2.485, 22.731], [8.812, 10.067, 15.711], [0.004, 6.862, 11.527], [6.349, 4.343, 17.007], [3.846, 4.268, 16.646], [5.25, 9.481, 22.673], [9.212, 4.23, 22.303], [5.256, 2.481, 22.679], [5.257, 5.985, 22.679], [8.06, 9.482, 22.738], [2.49, 4.235, 20.916], [3.908, 6.041, 18.668], [10.435, 4.289, 18.638], [10.462, 4.231, 20.717], [2.067, 7.847, 14.751], [3.528, 7.939, 13.418], [8.716, 3.86, 17.745], [0.465, 4.69, 15.1], [9.035, 5.295, 15.246], [5.911, 9.037, 15.393], [2.409, 2.6, 17.432], [6.095, 6.281, 15.054], [8.63, 3.651, 14.028], [10.431, 5.013, 11.466], [9.259, 6.053, 18.815], [4.782, 4.606, 13.204], [0.499, 0.686, 16.853], [2.225, 9.859, 17.308], [2.265, 0.612, 14.077], [8.95, 7.249, 14.875], [4.596, 0.013, 15.466]]}, "structure_after_r2SCAN": {"cell_angstrom": [10.5, 10.5, 28.0], "elements": "Si Si O O O O Si Si O Si Si Si O O Si O O O O O Si Si Si O Si Si O O Si Si O Si O O O O O Si Si O O O O O O O O O O O Si O Si O O O Si O O O Si O O O O O O O O Si Si O O O O O Hf Hf Hf O O O Hf O O O O O Hf O Hf O Hf O O O O Hf O O Hf O Hf Hf Hf O O Hf Hf O Hf O O O O O Hf O O O O O Hf Hf Hf O Hf O Hf O O O O O O Hf O O O O O Hf O Hf O O Mg O O Mg O Mg Mg O O O Mg Mg Mg Mg", "tags": "1110111010001000001010101001111100010000111001100100101001011110011001011121111112121222212121211222122211121122221211122121211222111122222211211111111111111111", "positions_angstrom": [[0.199, 0.292, 10.958], [8.205, 0.973, 9.221], [1.748, 5.636, 9.502], [2.651, 1.291, 7.258], [4.294, -0.012, 13.321], [0.289, 7.714, 13.729], [4.432, 9.109, 12.504], [8.625, 1.405, 6.148], [6.103, 3.926, 10.828], [2.862, 2.906, 7.188], [1.826, 6.92, 8.541], [10.411, 3.842, 6.099], [6.236, 6.334, 11.733], [6.499, 3.457, 7.422], [7.624, 4.631, 7.466], [4.256, 3.054, 6.267], [7.015, 5.874, 6.642], [8.949, 10.359, 5.726], [6.01, 8.87, 12.162], [7.37, 8.236, 5.6], [10.088, 7.945, 12.236], [3.783, 0.12, 7.296], [2.736, 4.455, 9.963], [3.461, 9.398, 6.264], [7.042, 7.729, 11.708], [7.291, 8.768, 8.806], [8.755, 1.414, 7.792], [9.326, 2.093, 15.179], [10.153, 0.64, 15.195], [7.63, 3.889, 10.326], [10.465, 9.436, 11.797], [5.258, 5.039, 11.611], [2.096, 7.242, 5.395], [6.136, 8.044, 7.916], [7.091, 1.838, 5.662], [2.47, 2.36, 13.293], [9.135, 4.276, 7.012], [0.604, 6.722, 5.882], [6.324, 7.329, 6.453], [3.176, 3.6, 8.647], [0.246, 1.721, 11.707], [8.423, 7.758, 12.675], [7.761, 2.32, 9.94], [7.843, 4.937, 9.03], [9.776, 2.42, 5.517], [7.56, 8.022, 10.204], [1.717, 8.299, 9.366], [1.421, 3.504, 6.682], [3.222, 7.095, 7.718], [8.635, 4.223, 11.543], [3.409, 7.758, 6.24], [8.639, 8.682, 7.847], [5.672, 7.437, 15.516], [4.869, 7.239, 5.731], [3.555, 9.147, 11.14], [10.0, 7.893, 5.618], [8.78, 8.806, 6.199], [1.642, 0.211, 10.214], [7.026, 10.352, 9.054], [0.576, 0.409, 13.957], [1.271, 2.801, 12.39], [2.176, 5.76, 14.911], [1.722, 3.706, 11.022], [5.224, 0.85, 7.071], [3.758, 9.966, 8.756], [0.262, 3.896, 13.111], [3.947, 5.225, 10.675], [0.204, 5.249, 5.262], [0.657, 6.54, 7.5], [2.676, 9.517, 9.866], [5.748, 2.313, 6.55], [9.442, 0.296, 9.972], [6.924, 3.03, 14.571], [4.029, 2.524, 18.616], [8.324, 2.363, 22.423], [3.717, 0.92, 16.649], [8.074, 5.692, 17.122], [5.276, 4.11, 18.325], [5.161, 7.718, 18.416], [4.148, 7.199, 16.058], [6.357, 0.662, 16.538], [3.074, 5.868, 22.416], [10.594, 7.651, 18.16], [0.265, 2.366, 22.366], [2.767, 9.494, 15.168], [8.326, 5.862, 22.418], [3.067, 9.367, 22.42], [10.719, 7.619, 20.409], [9.47, 7.615, 21.996], [8.994, 7.535, 16.569], [6.883, 9.363, 20.895], [1.072, 2.31, 18.719], [9.471, 0.612, 21.998], [1.481, 5.828, 18.693], [7.996, 4.11, 20.606], [6.542, 7.369, 16.954], [9.327, 9.206, 18.383], [4.217, 0.614, 21.996], [5.47, 0.613, 20.411], [7.999, 0.611, 20.61], [5.456, 4.315, 14.867], [5.47, 7.612, 20.409], [4.218, 7.616, 21.993], [4.22, 4.115, 21.997], [10.417, 0.482, 18.382], [6.593, 9.387, 18.716], [1.367, 4.085, 16.722], [1.634, 5.868, 20.89], [7.843, 9.468, 16.956], [6.755, 5.721, 18.812], [6.884, 5.862, 20.894], [7.998, 7.614, 20.608], [5.47, 4.114, 20.413], [10.721, 0.614, 20.41], [1.319, 9.425, 18.714], [0.266, 5.867, 22.363], [2.69, 5.765, 16.911], [6.572, 2.387, 18.613], [4.093, 9.336, 18.172], [2.748, 7.619, 20.601], [2.749, 0.618, 20.604], [1.519, 7.562, 16.69], [6.883, 2.36, 20.896], [7.699, 2.363, 16.521], [1.631, 9.368, 20.89], [8.646, 0.912, 17.611], [5.098, 0.779, 18.226], [0.262, 9.368, 22.365], [1.634, 2.367, 20.892], [3.072, 2.367, 22.421], [9.013, 9.977, 15.409], [-0.032, 6.795, 11.26], [6.583, 4.231, 16.715], [4.054, 4.135, 16.41], [5.508, 9.363, 22.363], [9.471, 4.112, 21.993], [5.514, 2.363, 22.369], [5.516, 5.867, 22.369], [8.319, 9.364, 22.428], [2.748, 4.116, 20.606], [4.15, 5.92, 18.392], [10.662, 4.167, 18.349], [10.72, 4.113, 20.407], [2.227, 7.727, 14.526], [3.766, 7.824, 13.268], [8.951, 3.716, 17.471], [0.586, 4.605, 14.916], [9.137, 5.231, 15.111], [6.117, 8.914, 15.127], [2.658, 2.498, 17.161], [6.283, 6.16, 14.742], [8.732, 3.598, 13.682], [10.443, 4.944, 11.315], [9.514, 5.934, 18.479], [4.793, 4.527, 13.05], [0.708, 0.609, 16.539], [2.47, 9.758, 17.046], [2.467, 0.548, 13.92], [9.084, 7.175, 14.635], [4.851, -0.085, 15.232]]}, "notes_on_the_results": {"known_limit": "The melt's height was fixed by an assumed volume for each oxide, mostly near its crystal's, so the added thickness largely repeats that input, and says little about which volumes suit a glass. Also, the blank's own HfO₂ opens about two Si–O–Si bridges a cell, and leaves about four more oxygens on one Si, so a gain in bridges against the blank needn't mean that a layer makes any. "}, "run_times": ["melt and quench of 2 cells with the learned potential PET-MAD, 64 runs (160 atoms): 1,959 to 4,689 s each on 4 vCPUs (AMD EPYC, Intel Xeon).", "r²SCAN relaxation, 128 runs (160 atoms): 95 to 532 s each on 16 vCPUs (AMD EPYC, Intel Xeon).", "HSE06 single point, 4 runs (160 atoms): 400 to 609 s each on 16 vCPUs (AMD EPYC, Intel Xeon)."]}